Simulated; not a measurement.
{"formula": "Ba2MnWO6", "space_group": "Fm-3m", "property": "vacancy", "of": {"defect": "Ba vacancy", "charge": 0}, "method": {"name": "r²SCAN+U (U = 1.7 eV on Mn and 3 eV on W) supercell, relaxed in a fixed cell", "program": "dft"}, "notes": ["It is in an antiferromagnetic supercell of 60 atoms that repeats every 10.1 Å.", "In the compound the chemical potential of Ba is at most its element's, and wherever it is lower, the vacancy costs less by as much.", "Only the neutral defect was calculated, though in a crystal with a gap a charged one may cost less.", "The values leave out spin–orbit coupling.", "The remaining notes are on the crystal's structure and ground state.", "In our tests on oxides of divalent Mn or Ni, the gap in r²SCAN with a U was mostly too narrow, by up to 1.8 eV.", "r²SCAN+U can choose the wrong magnetic order, or give one to a crystal that really has none."], "values": {"formation_energy_with_its_atom_put_in_its_element_eV": 6.82, "element_as": "bcc Ba (space group Im-3m)", "change_of_net_moment_muB": 2.0}, "structure": {"cell": {"a": 8.223}, "sites": [["Ba", "8c", 0.25, 0.25, 0.25], ["Mn", "4a", 0, 0, 0], ["W", "4b", 0.5, 0.5, 0.5], ["O", "24e", 0.2656, 0, 0]], "relaxed_in": "r²SCAN+U (U = 1.7 eV on Mn and 3 eV on W)", "starting_structure": "a calculated one from the Materials Project"}, "ground_state": {"method": "r²SCAN+U", "program": "dft", "energy_above_hull_meV_per_atom": 0, "magnetic_order": "antiferromagnetic"}, "notes_on_the_results": {"notes": ["Relaxing moves the nearest atoms: 12 O by 0.02 to 0.20 Å outwards.", "The crystal's gap in r²SCAN+U is 2.43 eV, and the vacancy leaves 2.0 empty states in it, about 1.2 eV above the valence band.", "If Ba's charge in the crystal is +2, as was assumed, its vacancy leaves two holes. A U can hold them on single atoms, so relaxations were started with them on chosen atoms, and with none chosen. In the lowest, they go mainly to 2 Mn at 6.8 Å from the empty site. The moment within those atoms' spheres is 3.3 μB, against 4.2 in the crystal. Of the four starts, two ended in that state. The start on 2 Mn at 3.6 Å ended with them on 2 Mn at 3.6 Å, 0.40 eV higher. The start on 1 Mn at 3.6 Å and 1 Mn at 6.8 Å ended with them on 1 Mn at 3.6 Å and 1 Mn at 6.8 Å, 0.25 eV higher, and with a net moment of 0.0 μB in the cell against the lowest's 2.0. No start put a lone hole on a single anion. Other placements may be lower.", "A learned potential (PET-OMat) gave DFT its first guess, and found no other low minimum by pushing the atoms around this vacancy. Two further starting structures for DFT had a new bond between two of the vacancy's anions. Those gave no clearly lower form. Also relaxed: the same site from a starting structure with bonded anions, 0.20 eV higher (its largest move is O's 0.26 Å); the same site from a starting structure with bonded anions, 2.97 eV higher (its largest move is O's 1.39 Å and its shortest new contact is O–O at 1.49 Å)."]}, "run_times": {"this_property": ["The learned potential PET-OMat, relaxations of a supercell with a vacancy (59 atoms, 1 defect position): 41 s on 16 vCPUs (Intel Xeon).", "r²SCAN+U relaxation in a fixed cell, 12 runs (8 k-points, spin-polarised): from 53 s (60 atoms, 6 steps) to 3.5 min (59 atoms, 18 steps) on 16 vCPUs (AMD EPYC), summing to 27 min.", "r²SCAN+U single point, 2 runs (20 atoms, spin-polarised): 11 s (24 k-points) and 34 s (81 k-points) on 4 vCPUs (Intel Xeon 6975P-C).", "r²SCAN+U single point (59 atoms, 3×3×3 k-mesh, spin-polarised): 83 s on 16 vCPUs (AMD EPYC).", "Together these used 7.9 vCPU-hours.", "Its runs, timed or not, include those on the perfect crystal, but not any shared ones behind its element's energy."]}}